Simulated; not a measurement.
{"series": "Ions by the loss of F from CoF2X, in the gas", "what_changes": "the ligand X", "about": "These values are gathered from the members' own records, and the series may have further members that aren't given here. A pair of members is compared in the methods that have both. The methods disagree on it if two put it in opposite orders, each by more than any stated margin, and it's otherwise too close to tell if one is within that margin. Signs are counted likewise. A percentage is null where the mean size is within the margin. Agreement between methods doesn't show that they're right.", "quantities": [{"quantity": "the threshold at 0 K of dissociative attachment, with the electron on what is lost, in eV", "methods_and_checks": ["A threshold is the least energy that an electron has to bring for the parts at rest, with no barrier or resonance calculated, and a negative one means that the step gives out energy. Single points in PySCF, in a triple-zeta basis with diffuse functions (quadruple zeta for CCSD(T)), on ωB97X-D3(BJ) structures, with a shared spin–orbit shift and, unless the value is vertical, zero-point energy. A member may never have been made. Each ion has the lowest form that any start reached. Other isomers weren't searched for, and may lie lower. Thresholds of attachment aren't checked against measurements."], "members": [{"member": "e⁻ + CoHF2 → CoHF + F⁻ (X = H)", "note": "In the reference determinant of CCSD(T), CoHF2 is a mixture of spins (⟨S²⟩ is 2.26, against 2.00 for a pure triplet), which makes CCSD(T) and B2GP-PLYP-D3(BJ) less sure.", "ωB97M-V": 0.23, "PBE0-D3(BJ)": 0.35, "r²SCAN-D4": 0.92, "B2GP-PLYP-D3(BJ)": -0.03, "CCSD(T)": 0.44}, {"member": "e⁻ + CoF3 → CoF2 + F⁻ (X = F)", "ωB97M-V": -0.43, "PBE0-D3(BJ)": -0.22, "r²SCAN-D4": 0.39, "B2GP-PLYP-D3(BJ)": -0.58, "CCSD(T)": -0.22}, {"member": "e⁻ + CoF2Cl → CoFCl + F⁻ (X = Cl)", "ωB97M-V": -0.47, "PBE0-D3(BJ)": -0.22, "r²SCAN-D4": 0.42, "B2GP-PLYP-D3(BJ)": -0.59, "CCSD(T)": -0.25}, {"member": "e⁻ + CoF2(NH2) → CoF(NH2) + F⁻ (X = NH2, amido)", "note": "In r²SCAN-D4, CoF(NH2) slid away from the electronic state that it started in.", "ωB97M-V": -0.02, "PBE0-D3(BJ)": 0.2, "r²SCAN-D4": 0.59, "B2GP-PLYP-D3(BJ)": -0.12, "CCSD(T)": 0.2}, {"member": "e⁻ + CoF2(OH) → CoF(OH) + F⁻ (X = OH, hydroxo)", "note": "In B2GP-PLYP-D3(BJ), CoF(OH) slid away from the electronic state that it started in.", "ωB97M-V": -0.3, "PBE0-D3(BJ)": 0.0, "r²SCAN-D4": 0.44, "B2GP-PLYP-D3(BJ)": -0.36, "CCSD(T)": 0.0}], "agreement": {"margin": 0.05, "all methods": {"on_each_member's_sign": {"agree": 0, "disagree": 4, "too_close_to_tell": 1}, "on_each_pair's_order": {"agree": 7, "disagree": 0, "too_close_to_tell": 3}}, "PBE0-D3(BJ) against ωB97M-V": {"on_each_member's_sign": {"agree": 3, "disagree": 0, "too_close_to_tell": 2}, "on_each_pair's_order": {"agree": 9, "disagree": 0, "too_close_to_tell": 1}, "mean_difference": 0.22, "mean_absolute_difference_as_percent_of_the_mean_size": 75.9, "mean_absolute_difference_in_changes_between_members_as_percent_of_their_mean_size": 22.1}, "r²SCAN-D4 against ωB97M-V": {"on_each_member's_sign": {"agree": 1, "disagree": 3, "too_close_to_tell": 1}, "on_each_pair's_order": {"agree": 7, "disagree": 0, "too_close_to_tell": 3}, "mean_difference": 0.75, "mean_absolute_difference_as_percent_of_the_mean_size": 258.6, "mean_absolute_difference_in_changes_between_members_as_percent_of_their_mean_size": 38.1}, "B2GP-PLYP-D3(BJ) against ωB97M-V": {"on_each_member's_sign": {"agree": 3, "disagree": 0, "too_close_to_tell": 2}, "on_each_pair's_order": {"agree": 9, "disagree": 0, "too_close_to_tell": 1}, "mean_difference": -0.138, "mean_absolute_difference_as_percent_of_the_mean_size": 47.6, "mean_absolute_difference_in_changes_between_members_as_percent_of_their_mean_size": 24.9}, "CCSD(T) against ωB97M-V": {"on_each_member's_sign": {"agree": 3, "disagree": 0, "too_close_to_tell": 2}, "on_each_pair's_order": {"agree": 9, "disagree": 0, "too_close_to_tell": 1}, "mean_difference": 0.232, "mean_absolute_difference_as_percent_of_the_mean_size": 80.0, "mean_absolute_difference_in_changes_between_members_as_percent_of_their_mean_size": 10.5}}}, {"quantity": "the threshold at 0 K of dissociative ionisation, in eV", "methods_and_checks": ["A threshold is the least energy that an electron has to bring for the parts at rest, with no barrier or resonance calculated, and a negative one means that the step gives out energy. Single points in PySCF, in a triple-zeta basis with diffuse functions (quadruple zeta for CCSD(T)), on ωB97X-D3(BJ) structures, with a shared spin–orbit shift and, unless the value is vertical, zero-point energy. A member may never have been made. Each ion has the lowest form that any start reached. Other isomers weren't searched for, and may lie lower. The check that follows covers only the members that are marked as within it. On 16 measured thresholds of dissociative ionisation (of halomethanes, three hydrides and three carbonyls), ωB97M-V is off by a mean of 0.25 eV (2.1%), which passes the limit of 3% that was set beforehand, as do its trends."], "members": [{"member": "e⁻ + CoHF2 → CoHF⁺ + F + 2 e⁻ (X = H)", "note": "In the reference determinant of CCSD(T), CoHF2 is a mixture of spins (⟨S²⟩ is 2.26, against 2.00 for a pure triplet), which makes CCSD(T) and B2GP-PLYP-D3(BJ) less sure. In ωB97M-V, CoHF⁺ is a mixture of spins (⟨S²⟩ is 2.19, against 2.00 for a pure triplet), and no energy is corrected for that.", "ωB97M-V": 14.08, "PBE0-D3(BJ)": 14.02, "r²SCAN-D4": 14.36, "B2GP-PLYP-D3(BJ)": 14.05, "CCSD(T)": 14.19}, {"member": "e⁻ + CoF3 → CoF2⁺ + F + 2 e⁻ (X = F)", "ωB97M-V": 14.16, "PBE0-D3(BJ)": 14.02, "r²SCAN-D4": 14.2, "B2GP-PLYP-D3(BJ)": 14.11, "CCSD(T)": 14.28}, {"member": "e⁻ + CoF2Cl → CoFCl⁺ + F + 2 e⁻ (X = Cl)", "ωB97M-V": 13.76, "PBE0-D3(BJ)": 13.58, "r²SCAN-D4": 13.77, "B2GP-PLYP-D3(BJ)": 13.64, "CCSD(T)": 13.84}, {"member": "e⁻ + CoF2(NH2) → CoF(NH2)⁺ + F + 2 e⁻ (X = NH2, amido)", "note": "The methods disagree on the spin of CoF(NH2)⁺: the triplet is lower in B2GP-PLYP-D3(BJ), by up to 0.04 eV. The relaxed CoF(NH2)⁺ is taken as the quintet in every method.", "ωB97M-V": 12.59, "PBE0-D3(BJ)": 12.55, "r²SCAN-D4": 12.94, "B2GP-PLYP-D3(BJ)": 12.53, "CCSD(T)": 12.87}, {"member": "e⁻ + CoF2(OH) → CoF(OH)⁺ + F + 2 e⁻ (X = OH, hydroxo)", "ωB97M-V": 13.27, "PBE0-D3(BJ)": 13.14, "r²SCAN-D4": 13.33, "B2GP-PLYP-D3(BJ)": 13.16, "CCSD(T)": 13.38}], "agreement": {"margin": 0.05, "all methods": {"on_each_member's_sign": {"agree": 5, "disagree": 0}, "on_each_pair's_order": {"agree": 9, "disagree": 1}}, "PBE0-D3(BJ) against ωB97M-V": {"on_each_member's_sign": {"agree": 5, "disagree": 0}, "on_each_pair's_order": {"agree": 9, "disagree": 0, "too_close_to_tell": 1}, "mean_difference": -0.11, "mean_absolute_difference_as_percent_of_the_mean_size": 0.8, "mean_absolute_difference_in_changes_between_members_as_percent_of_their_mean_size": 9.1}, "r²SCAN-D4 against ωB97M-V": {"on_each_member's_sign": {"agree": 5, "disagree": 0}, "on_each_pair's_order": {"agree": 9, "disagree": 1}, "mean_difference": 0.148, "mean_absolute_difference_as_percent_of_the_mean_size": 1.1, "mean_absolute_difference_in_changes_between_members_as_percent_of_their_mean_size": 23.3}, "B2GP-PLYP-D3(BJ) against ωB97M-V": {"on_each_member's_sign": {"agree": 5, "disagree": 0}, "on_each_pair's_order": {"agree": 10, "disagree": 0}, "mean_difference": -0.074, "mean_absolute_difference_as_percent_of_the_mean_size": 0.5, "mean_absolute_difference_in_changes_between_members_as_percent_of_their_mean_size": 6.1}, "CCSD(T) against ωB97M-V": {"on_each_member's_sign": {"agree": 5, "disagree": 0}, "on_each_pair's_order": {"agree": 10, "disagree": 0}, "mean_difference": 0.14, "mean_absolute_difference_as_percent_of_the_mean_size": 1.0, "mean_absolute_difference_in_changes_between_members_as_percent_of_their_mean_size": 10.4}}}, {"quantity": "the threshold at 0 K of dissociative attachment, with the electron on what remains, in eV", "methods_and_checks": ["A threshold is the least energy that an electron has to bring for the parts at rest, with no barrier or resonance calculated, and a negative one means that the step gives out energy. Single points in PySCF, in a triple-zeta basis with diffuse functions (quadruple zeta for CCSD(T)), on ωB97X-D3(BJ) structures, with a shared spin–orbit shift and, unless the value is vertical, zero-point energy. A member may never have been made. Each ion has the lowest form that any start reached. Other isomers weren't searched for, and may lie lower. Thresholds of attachment aren't checked against measurements."], "members": [{"member": "e⁻ + CoHF2 → CoHF⁻ + F (X = H)", "note": "In the reference determinant of CCSD(T), CoHF2 is a mixture of spins (⟨S²⟩ is 2.26, against 2.00 for a pure triplet), which makes CCSD(T) and B2GP-PLYP-D3(BJ) less sure. In the reference determinant of B2GP-PLYP-D3(BJ), CoHF⁻ is a mixture of spins (⟨S²⟩ is 2.42, against 2.00 for a pure triplet), which makes B2GP-PLYP-D3(BJ) less sure.", "ωB97M-V": 1.92, "PBE0-D3(BJ)": 2.03, "r²SCAN-D4": 2.37, "B2GP-PLYP-D3(BJ)": 1.9, "CCSD(T)": 2.21}, {"member": "e⁻ + CoF3 → CoF2⁻ + F (X = F)", "note": "In the reference determinant of CCSD(T), CoF2⁻ is a mixture of spins (⟨S²⟩ is 2.35, against 2.00 for a pure triplet), which makes CCSD(T) and B2GP-PLYP-D3(BJ) less sure.", "ωB97M-V": 0.96, "PBE0-D3(BJ)": 1.16, "r²SCAN-D4": 1.57, "B2GP-PLYP-D3(BJ)": 1.1, "CCSD(T)": 1.23}, {"member": "e⁻ + CoF2Cl → CoFCl⁻ + F (X = Cl)", "note": "In the reference determinant of CCSD(T), CoFCl⁻ is a mixture of spins (⟨S²⟩ is 2.19, against 2.00 for a pure triplet), which makes CCSD(T) and B2GP-PLYP-D3(BJ) less sure.", "ωB97M-V": 0.55, "PBE0-D3(BJ)": 0.83, "r²SCAN-D4": 1.29, "B2GP-PLYP-D3(BJ)": 0.64, "CCSD(T)": 0.84}, {"member": "e⁻ + CoF2(NH2) → CoF(NH2)⁻ + F (X = NH2, amido)", "note": "In the reference determinant of CCSD(T), CoF(NH2)⁻ is a mixture of spins (⟨S²⟩ is 2.32, against 2.00 for a pure triplet), which makes CCSD(T) and B2GP-PLYP-D3(BJ) less sure.", "ωB97M-V": 1.85, "PBE0-D3(BJ)": 2.08, "r²SCAN-D4": 2.45, "B2GP-PLYP-D3(BJ)": 2.04, "CCSD(T)": 2.1}, {"member": "e⁻ + CoF2(OH) → CoF(OH)⁻ + F (X = OH, hydroxo)", "note": "In the reference determinant of CCSD(T), CoF(OH)⁻ is a mixture of spins (⟨S²⟩ is 2.36, against 2.00 for a pure triplet), which makes CCSD(T) and B2GP-PLYP-D3(BJ) less sure.", "ωB97M-V": 1.43, "PBE0-D3(BJ)": 1.63, "r²SCAN-D4": 2.02, "B2GP-PLYP-D3(BJ)": 1.58, "CCSD(T)": 1.67}], "agreement": {"margin": 0.05, "all methods": {"on_each_member's_sign": {"agree": 5, "disagree": 0}, "on_each_pair's_order": {"agree": 9, "disagree": 1}}, "PBE0-D3(BJ) against ωB97M-V": {"on_each_member's_sign": {"agree": 5, "disagree": 0}, "on_each_pair's_order": {"agree": 9, "disagree": 0, "too_close_to_tell": 1}, "mean_difference": 0.204, "mean_absolute_difference_as_percent_of_the_mean_size": 15.2, "mean_absolute_difference_in_changes_between_members_as_percent_of_their_mean_size": 10.2}, "r²SCAN-D4 against ωB97M-V": {"on_each_member's_sign": {"agree": 5, "disagree": 0}, "on_each_pair's_order": {"agree": 9, "disagree": 1}, "mean_difference": 0.598, "mean_absolute_difference_as_percent_of_the_mean_size": 44.6, "mean_absolute_difference_in_changes_between_members_as_percent_of_their_mean_size": 16.5}, "B2GP-PLYP-D3(BJ) against ωB97M-V": {"on_each_member's_sign": {"agree": 5, "disagree": 0}, "on_each_pair's_order": {"agree": 9, "disagree": 1}, "mean_difference": 0.11, "mean_absolute_difference_as_percent_of_the_mean_size": 8.8, "mean_absolute_difference_in_changes_between_members_as_percent_of_their_mean_size": 13.2}, "CCSD(T) against ωB97M-V": {"on_each_member's_sign": {"agree": 5, "disagree": 0}, "on_each_pair's_order": {"agree": 10, "disagree": 0}, "mean_difference": 0.268, "mean_absolute_difference_as_percent_of_the_mean_size": 20.0, "mean_absolute_difference_in_changes_between_members_as_percent_of_their_mean_size": 3.9}}}]}